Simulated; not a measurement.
{"formula": "WRhPt", "space_group": "Imm2", "property": "electric field gradients and quadrupole couplings", "method": {"name": "r²SCAN", "program": "dft", "known_error": "These runs use's own PAW data, which differ from the ground state's."}, "notes": ["The gradients are for atoms at rest. Vzz is the tensor's principal value of largest size.", "Spin–orbit coupling is left out, which can move the gradients at and beside W and Pt. In our tests it moved some heavy elements' by next to nothing, and Bi's in Bi₂Se₃ by over half.", "We haven't compared a gradient at W and Pt with measurement, so the known error doesn't cover it."], "caution": "Some of these results are doubtful; see the notes after them.", "values": {"sites": {"W": {"Vzz_1e21_V_per_m2": 3.51, "asymmetry": 0.49}, "Rh": {"Vzz_1e21_V_per_m2": 3.89, "asymmetry": 0.93}, "Pt": {"Vzz_1e21_V_per_m2": -7.22, "asymmetry": 0.72, "Vzz_axis": "along c (along its bonds to Rh and W)"}}}, "structure": {"cell": {"a": 2.744, "b": 3.874, "c": 8.316}, "sites": [["W", "2a", 0, 0, 0], ["Rh", "2a", 0, 0, 0.3414], ["Pt", "2a", 0, 0, 0.6686]], "relaxed_in": "r²SCAN", "starting_structure": "a calculated one from the Alexandria database"}, "ground_state": {"method": "r²SCAN", "program": "dft", "energy_above_hull_meV_per_atom": 0, "magnetic_order": "none"}, "notes_on_the_results": {"notes": ["By Löwdin's projections in the DFT code, Pt's d orbitals hold 8.84 electrons, and dxy + dx²−y² − (dxz + dyz)/2 − dz² is −0.01, with z along the axis of Vzz. These counts move charge from anions to cations, so they compare only between sites with like neighbours, and to about 0.03 electron. A positive imbalance makes Vzz more positive, but uneven p orbitals, which aren't counted, often outweigh it.", "The gradient at Pt is what is left of large parts that cancel.", "At W and Rh, a coarser mesh of k-points may change the gradient by up to a quarter, or by 0.04 × 10²¹ V/m² where it is small.", "Where the asymmetry is near 1, Vzz's sign and axis say little."]}, "run_times": {"this_property": ["r²SCAN single point with electric field gradients (3 atoms, 24,000 k-points): 2.7 min on 4 vCPUs (Intel Xeon).", "r²SCAN single point with electric field gradients on a coarser k-mesh as a check (3 atoms, 9,000 k-points): 1.7 min on 4 vCPUs (Intel Xeon).", "r²SCAN single point (3 atoms, 4,608 k-points): 30 s on 4 vCPUs (AMD EPYC).", "Together these used 20 vCPU-minutes."]}}